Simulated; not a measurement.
{"formula": "TiTa3(PO4)6", "space_group": "P1", "property": "a calculation that gave no result", "of": {"calculation": "the dielectric response"}, "method": {"name": "the dielectric response, for the crystal as relaxed in r²SCAN+U (U = 1.4 eV on Ti)", "program": "dft"}, "notes": ["Perturbation theory here doesn't take r²SCAN+U with spin. So this calculation moves atoms for the vibrations and the Born charges, and takes the electronic permittivity from HSE06, or failing that from PBEsol. It also repeats the whole in PBEsol, for comparison.", "The remaining notes are on the crystal's structure and ground state.", "r²SCAN+U can choose the wrong magnetic order, or give one to a crystal that really has none.", "A U can give moments to a compound with one d electron that really has none, as it does the metal SrVO₃, and VO₂, whose ions really pair.", "With a U, an order of the d orbitals can distort a crystal far more than it really does."], "caution": "The crystal's structure or ground state is in some doubt; see the notes after the results.", "structure": {"cell": {"a": 8.674, "b": 8.681, "c": 8.935, "alpha": 90.17, "beta": 118.78, "gamma": 119.96}, "sites": [["Ti", "1a", 0, 0, 0], ["Ta", "1a", 0.0007, 0.4995, 0.4998], ["Ta", "1a", 0.5689, 0.2837, 0.852], ["Ta", "1a", 0.5692, 0.7844, 0.3498], ["P", "1a", 0.0673, 0.3935, 0.1716], ["P", "1a", 0.0683, 0.1753, 0.6795], ["P", "1a", 0.5015, 0.1079, 0.1752], ["P", "1a", 0.5064, 0.8913, 0.6811], ["P", "1a", 0.7836, 0.6737, 0.1735], ["P", "1a", 0.7883, 0.6131, 0.6794], ["O", "1a", 0.0561, 0.1583, 0.8396], ["O", "1a", 0.0558, 0.217, 0.1468], ["O", "1a", 0.0721, 0.4373, 0.341], ["O", "1a", 0.0899, 0.3568, 0.6435], ["O", "1a", 0.2667, 0.1903, 0.7069], ["O", "1a", 0.2746, 0.5639, 0.2001], ["O", "1a", 0.287, 0.7307, 0.6411], ["O", "1a", 0.3152, 0.0958, 0.1545], ["O", "1a", 0.4932, 0.928, 0.2], ["O", "1a", 0.5054, 0.8605, 0.5104], ["O", "1a", 0.5178, 0.0742, 0.7072], ["O", "1a", 0.5211, 0.1376, 0.0129], ["O", "1a", 0.6301, 0.4939, 0.01], ["O", "1a", 0.633, 0.4415, 0.706], ["O", "1a", 0.6399, 0.7109, 0.1994], ["O", "1a", 0.6502, 0.6402, 0.5069], ["O", "1a", 0.6803, 0.8964, 0.844], ["O", "1a", 0.7116, 0.2695, 0.3456], ["O", "1a", 0.8701, 0.0081, 0.5071], ["O", "1a", 0.8778, 0.3835, 0.0092], ["O", "1a", 0.9014, 0.6303, 0.3424], ["O", "1a", 0.917, 0.5592, 0.6466], ["O", "1a", 0.9397, 0.7852, 0.8403], ["O", "1a", 0.9412, 0.837, 0.1536]], "relaxed_in": "r²SCAN+U (U = 1.4 eV on Ti)", "starting_structure": "a guess, made by putting other elements into another crystal's structure, and relaxing or resizing it with learned potentials"}, "ground_state": {"method": "r²SCAN+U", "program": "dft", "energy_above_hull_meV_per_atom": 0, "magnetic_order": "ferromagnetic", "kind_of_order_is_decided_in_this_method": false}, "notes_on_the_results": {"notes": ["It was stopped before it finished.", "The remaining notes are on the crystal's structure and ground state.", "The crystal's structure is within 0.1 Å of space group R3.", "The crystal's relaxation began in space group R3 with 34 atoms in the primitive cell, and didn't keep that symmetry.", "The magnetic order is undecided, since the lowest states are too close to rank with confidence. The spins lie 8.7 Å or more apart and hardly couple, so they would be paramagnetic at all but the lowest temperatures."]}, "run_times": {"this_calculation": ["r²SCAN+U finite-difference Γ-point phonons with their ground state, unfinished (34 atoms, 48 k-points, spin-polarised): 6.1 h on 16 vCPUs (Intel Xeon)."]}}